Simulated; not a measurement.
{"molecule": "TaCl2(OEt)", "what": "How dichloro(ethoxo)tantalum ionises, takes up an electron and breaks into ions, in the gas", "formula": "C2H5Cl2OTa", "ligands": {"OEt": "ethoxo"}, "about": "Each species is calculated as one molecule in vacuum, in its lowest form found. Molecules are chosen to fill series, and some have never been made.", "series": ["The ions of MCl2(OEt), in the gas", "The ions of TaCl2X, in the gas", "The ions of TaClₙ(OEt), in the gas", "The ions of TaCl₃₋ₙ(OEt)ₙ, in the gas", "Ions by the loss of Cl from MCl2(OEt), in the gas", "Ions by the loss of Cl from TaCl2X, in the gas", "Ions by the loss of Cl from TaClₙ(OEt), in the gas", "Ions by the loss of OEt from MCl2(OEt), in the gas", "Ions by the loss of X from TaCl2X, in the gas", "Ions by the loss of OEt from TaClₙ(OEt), in the gas"], "method": {"program": "PySCF 2.15.1, with density fitting. Our own code converges most of its orbitals, by direct minimisation, moves the atoms, and does some of its sums in a faster order.", "structures": "Relaxed in ωB97X-D3(BJ) and def2-TZVP (def2-SVP on C and H past 12 atoms), with core potentials beyond Kr, and with diffuse s and p functions for an anion. Differences of its forces gave the harmonic vibrations. Hirshfeld's charges and spins rest on spherical, spin-restricted Hartree–Fock atoms in their ground configurations, with fractional fillings.", "search": "A neutral's shapes, conformers and spins were searched with the learned potential OrbMol-v2, and then with DFT. Each ion was relaxed in its likely spins, first in def2-SVP, from the neutral's structure, from forms that the potential proposed and, with up to 8 atoms, from stretched and bent ones. It's the lowest form that any start reached, even if its bonds changed. Other isomers weren't searched for, and may lie lower.", "energies": "Differences of single points on those structures, with all electrons and scalar relativity (X2C), in x2c-TZVPPall with diffuse s, p and d functions (on H, x2c-TZVPall with a diffuse s). Each electronic state is the lowest found in ωB97X-D3(BJ), and the other methods start from it. Open shells are unrestricted, and so is a singlet where that was found to lower it. The main method is ωB97M-V, whose VV10 term is added after convergence, and B2GP-PLYP is a double hybrid. Each species has the spin that is lowest in ωB97M-V, unless all three other functionals put another lower. PBE0, and r²SCAN more so, tend to spread a hole or an extra electron too widely, which makes such ions too stable. An anion counts only if it holds its electron, in ωB97M-V and at its own structure, since the energy of one that doesn't depends on the basis.", "CCSD(T)": "On BHandHLYP's determinant of the same state, in x2c-QZVPPall with diffuse s to f functions (on H, x2c-TZVPPall with diffuse s and p). The empty orbitals are cut to the natural ones with fillings over about 10⁻⁴, and MP2 adds the rest. The valence is correlated, with the outer core of groups 1 to 12 and the filled d shell of groups 13 and 14. It isn't extrapolated to a complete basis.", "shared_terms": "Every method's value includes the same spin–orbit shift, from two-component X2C with Boettger's screening, in a split-valence basis, with 30% exact and 70% non-collinear Slater exchange, whose spin part is scaled where a transition metal's spin would otherwise change. In tests that scaling itself lowered a state by up to 0.14 eV (2% of an ionisation energy), and which states had it isn't recorded. The shift can also miss much of a degenerate level's lowering, which matters most in small radicals of heavy metals. Adiabatic values and thresholds are for 0 K, with the same unscaled zero-point energies. Vertical ones have none. An affinity is positive where the anion lies below the neutral.", "neutrals_whose_search_was_refined_in_PBE0-D3(BJ)_in_dft": ["TaCl2", "OEt"]}, "checks_against_measurements": ["On 24 measured vertical ionisation energies of transition metals' compounds (d⁰ and d¹⁰ halides and oxides, metallocenes and two carbonyls), ωB97M-V is off by a mean of 0.22 eV (2.3%), which passes the limit of 5% that was set beforehand, as do its trends. It had no case like this one, so this counts as unchecked.", "On 23 measured adiabatic ionisation energies of transition metals' compounds (small oxides, carbonyls, Cp compounds and three monofluorides), ωB97M-V is off by a mean of 0.22 eV (2.9%), which passes the limit of 5% that was set beforehand, as do its trends. It had no case like this one, so this counts as unchecked.", "On 36 measured adiabatic electron affinities of transition metals' compounds (mostly oxides and carbonyls, with only two halides), ωB97M-V is off by a mean of 0.20 eV (9.8%), which passes the limit of 12% that was set beforehand, as do its trends. It had no case like this one, so this counts as unchecked.", "On 14 measured vertical detachment energies (two thirds of them of metal halides' closed-shell anions), ωB97M-V is off by a mean of 0.13 eV (2.7%), but that is too few to judge. It gave no value for 1 more. Its mean signed error is -2.0%, and its largest is 0.22 eV. Its differences between related molecules are 17% off, and 5 of the 5 that are clearly not zero have the right sign. The other methods' mean errors are PBE0-D3(BJ) 11.1% on 14, r²SCAN-D4 15.0% on 14, B2GP-PLYP-D3(BJ) 5.4% on 14, CCSD(T) 1.2% on 14.", "On 16 measured thresholds of dissociative ionisation (of halomethanes, three hydrides and three carbonyls), ωB97M-V is off by a mean of 0.25 eV (2.1%), which passes the limit of 3% that was set beforehand, as do its trends. It had no case like this one, so this counts as unchecked.", "Vertical affinities and the other thresholds have no check of their own."], "check_of_the_search": "120 of these molecules, of up to 25 atoms, were drawn at random and calculated again from other starts, with twice the search. Of 63 main-group ones, 59 kept their ionisation energies and adiabatic affinity within 0.05 eV (about 0.5% of an ionisation energy), and in 1 a value changed by over 0.2 eV or only one search found the ion. Of 57 with a transition metal, 54 kept their ionisation energies and adiabatic affinity within 0.05 eV (about 0.5% of an ionisation energy), and in none a value changed by over 0.2 eV or only one search found the ion.", "check_in_a_second_code": "Psi4 1.11 repeated ωB97M-V's single points for 56 small molecules drawn at random, from its own first guess and with no search for the electronic state. Of 99 adiabatic ionisation energies and affinities, 88 agree within 0.02 eV (about 0.2% of an ionisation energy, or 1% of an affinity), and 9 differ by over 0.1 eV. In 8 of those Psi4's total energies are the higher, as they would be if it stopped in a higher state. The median difference is 0.3 meV. ", "doubts": ["Some of these results are doubtful; see the notes after them."], "ionisation": {"vertical_ionisation_energy": {"eV": {"ωB97M-V": 7.02, "PBE0-D3(BJ)": 6.84, "r²SCAN-D4": 6.78, "B2GP-PLYP-D3(BJ)": 6.8, "CCSD(T)": 6.96}, "agreement": "They agree on its sign, and span 0.24 eV (3% of ωB97M-V's).", "of_which_eV": {"spin–orbit": 0.1}}, "adiabatic_ionisation_energy": {"eV": {"ωB97M-V": 6.89, "PBE0-D3(BJ)": 6.71, "r²SCAN-D4": 6.66, "B2GP-PLYP-D3(BJ)": 6.69, "CCSD(T)": 6.86}, "agreement": "They agree on its sign, and span 0.23 eV (3% of ωB97M-V's).", "of_which_eV": {"zero-point": 0.01, "spin–orbit": 0.09}}, "the_ion's_relaxation_from_the_neutral's_structure_in_ωB97M-V_eV": -0.14, "the_orbital_that_is_emptied_in_ωB97M-V": {"percent_on": {"Ta 5d": 67, "Ta 6s": 31}, "rms_radius_Å": 1.5, "note": "One of the two states is a broken-symmetry singlet, which can make this orbital too local.", "without_that_electron_it_is_a": "doublet"}}, "attachment": {"vertical_electron_affinity": {"eV": {"ωB97M-V": 0.46, "PBE0-D3(BJ)": 0.52, "r²SCAN-D4": 0.43, "B2GP-PLYP-D3(BJ)": 0.55, "CCSD(T)": 0.54}, "agreement": "They agree on its sign, and span 0.12 eV (26% of ωB97M-V's).", "of_which_eV": {"spin–orbit": -0.07}}, "adiabatic_electron_affinity": {"of_which_eV": {"zero-point": 0.03, "spin–orbit": -0.04}}, "anion's_vertical_detachment_energy": {"eV": {"ωB97M-V": 1.13, "PBE0-D3(BJ)": 0.98, "r²SCAN-D4": 0.99, "B2GP-PLYP-D3(BJ)": 1.12, "CCSD(T)": 1.2}, "agreement": "They agree on its sign, and span 0.22 eV (19% of ωB97M-V's).", "of_which_eV": {"spin–orbit": 0.04}}, "the_extra_electron's_orbital_in_the_relaxed_anion_in_ωB97M-V": {"percent_on": {"Ta 5d": 50, "Ta 6s": 42, "beyond the free atoms' filled and partly filled shells": 5}, "rms_radius_Å": 2.0, "without_that_electron_it_is_a": "triplet"}}, "breaking": {"a_threshold_is": "The least energy that an electron has to bring, for two parts at rest in their lowest forms. An ion can appear later than that, since no barrier or rate of breaking is calculated, and attachment happens only at the molecule's resonances, which aren't calculated either. A negative threshold means that the step gives out energy. To break a bond into neutrals or an ion pair, an electron usually has to excite the molecule first, which can take several eV more than the energy given. Only the breaks that are listed were calculated, and another, such as one within a ligand or the loss of H2 or HX, may need less.", "breaks": [{"parts": [{"species": "TaCl(OEt)", "name": "chloro(ethoxo)tantalum", "spins": {"TaCl(OEt)": "doublet", "TaCl(OEt)⁺": "triplet", "TaCl(OEt)⁻": "triplet"}, "in_ωB97M-V_eV": {"adiabatic ionisation energy": 7.2, "adiabatic electron affinity": 0.83}}, {"species": "Cl", "name": "chlorine atom", "spins": {"Cl": "doublet", "Cl⁺": "triplet", "Cl⁻": "singlet"}, "in_ωB97M-V_eV": {"adiabatic ionisation energy": 12.99, "adiabatic electron affinity": 3.59}}], "thresholds": [{"bond dissociation energy at 0 K": "TaCl2(OEt) → TaCl(OEt) + Cl", "eV": {"ωB97M-V": 4.71, "PBE0-D3(BJ)": 4.76, "r²SCAN-D4": 4.82, "B2GP-PLYP-D3(BJ)": 4.77, "CCSD(T)": 4.74}, "agreement": "They agree on its sign, and span 0.11 eV (2% of ωB97M-V's).", "of_which_eV": {"zero-point": -0.03, "spin–orbit": -0.16}}, {"dissociative ionisation": "e⁻ + TaCl2(OEt) → TaCl(OEt)⁺ + Cl + 2 e⁻", "eV": {"ωB97M-V": 11.92, "PBE0-D3(BJ)": 11.71, "r²SCAN-D4": 11.79, "B2GP-PLYP-D3(BJ)": 11.78, "CCSD(T)": 11.91}, "agreement": "They agree on its sign, and span 0.21 eV (2% of ωB97M-V's).", "of_which_eV": {"zero-point": -0.03, "spin–orbit": -0.05}, "dissociation_energy_of_TaCl2(OEt)⁺_into_these_in_ωB97M-V_eV": 5.03}, {"dissociative ionisation": "e⁻ + TaCl2(OEt) → TaCl(OEt) + Cl⁺ + 2 e⁻", "eV": {"ωB97M-V": 17.7, "PBE0-D3(BJ)": 17.73, "r²SCAN-D4": 17.85, "B2GP-PLYP-D3(BJ)": 17.65, "CCSD(T)": 17.64}, "agreement": "They agree on its sign, and span 0.21 eV (1% of ωB97M-V's).", "of_which_eV": {"zero-point": -0.03, "spin–orbit": -0.14}, "dissociation_energy_of_TaCl2(OEt)⁺_into_these_in_ωB97M-V_eV": 10.81}, {"dissociative attachment": "e⁻ + TaCl2(OEt) → TaCl(OEt)⁻ + Cl", "eV": {"ωB97M-V": 3.88, "PBE0-D3(BJ)": 3.95, "r²SCAN-D4": 4.21, "B2GP-PLYP-D3(BJ)": 3.93, "CCSD(T)": 3.83}, "agreement": "They agree on its sign, and span 0.38 eV (10% of ωB97M-V's).", "of_which_eV": {"zero-point": -0.06, "spin–orbit": 0.04}, "dissociation_energy_of_TaCl2(OEt)⁻_into_these_in_ωB97M-V_eV": 4.61}, {"dissociative attachment": "e⁻ + TaCl2(OEt) → TaCl(OEt) + Cl⁻", "eV": {"ωB97M-V": 1.13, "PBE0-D3(BJ)": 1.24, "r²SCAN-D4": 1.25, "B2GP-PLYP-D3(BJ)": 1.26, "CCSD(T)": 1.22}, "agreement": "They agree on its sign, and span 0.13 eV (12% of ωB97M-V's).", "of_which_eV": {"zero-point": -0.03, "spin–orbit": -0.12}, "dissociation_energy_of_TaCl2(OEt)⁻_into_these_in_ωB97M-V_eV": 1.85}, {"ion pair": "e⁻ + TaCl2(OEt) → TaCl(OEt)⁺ + Cl⁻ + e⁻", "eV": {"ωB97M-V": 8.33, "PBE0-D3(BJ)": 8.19, "r²SCAN-D4": 8.22, "B2GP-PLYP-D3(BJ)": 8.27, "CCSD(T)": 8.39}, "agreement": "They agree on its sign, and span 0.20 eV (2% of ωB97M-V's).", "of_which_eV": {"zero-point": -0.03, "spin–orbit": -0.01}}]}, {"parts": [{"species": "TaCl2", "name": "tantalum dichloride", "spins": {"TaCl2": "quartet", "TaCl2⁺": "triplet", "TaCl2⁻": "triplet"}, "in_ωB97M-V_eV": {"adiabatic ionisation energy": 7.72, "adiabatic electron affinity": 1.7}}, {"species": "OEt", "name": "ethoxyl radical", "spins": {"OEt": "doublet", "OEt⁺": "singlet", "OEt⁻": "singlet"}, "in_ωB97M-V_eV": {"adiabatic ionisation energy, to OEt⁺ (rearranged)": 6.28, "adiabatic electron affinity": 1.55}, "notes": ["OEt⁺ has 1 stretched or broken C–H bond (1.89 Å) and 1 new O–H contact at a bonding distance (0.98 Å).", "In the search's def2-SVP, the lowest form with the neutral's bonds is a triplet 3.9 eV higher, which may not be a minimum."]}], "thresholds": [{"bond dissociation energy at 0 K": "TaCl2(OEt) → TaCl2 + OEt", "eV": {"ωB97M-V": 5.15, "PBE0-D3(BJ)": 4.84, "r²SCAN-D4": 4.93, "B2GP-PLYP-D3(BJ)": 5.21, "CCSD(T)": 5.21}, "agreement": "They agree on its sign, and span 0.37 eV (7% of ωB97M-V's).", "of_which_eV": {"zero-point": -0.18, "spin–orbit": 0.13}}, {"dissociative ionisation": "e⁻ + TaCl2(OEt) → TaCl2⁺ + OEt + 2 e⁻", "eV": {"ωB97M-V": 12.87, "PBE0-D3(BJ)": 12.59, "r²SCAN-D4": 12.62, "B2GP-PLYP-D3(BJ)": 12.92, "CCSD(T)": 13.03}, "agreement": "They agree on its sign, and span 0.44 eV (3% of ωB97M-V's).", "of_which_eV": {"zero-point": -0.16, "spin–orbit": 0.02}, "dissociation_energy_of_TaCl2(OEt)⁺_into_these_in_ωB97M-V_eV": 5.98}, {"dissociative ionisation": "e⁻ + TaCl2(OEt) → TaCl2 + OEt⁺ (rearranged) + 2 e⁻", "eV": {"ωB97M-V": 11.43, "PBE0-D3(BJ)": 11.24, "r²SCAN-D4": 11.37, "B2GP-PLYP-D3(BJ)": 11.5, "CCSD(T)": 11.52}, "agreement": "They agree on its sign, and span 0.28 eV (2% of ωB97M-V's).", "of_which_eV": {"zero-point": -0.06, "spin–orbit": 0.13}, "dissociation_energy_of_TaCl2(OEt)⁺_into_these_in_ωB97M-V_eV": 4.54}, {"dissociative attachment": "e⁻ + TaCl2(OEt) → TaCl2⁻ + OEt", "eV": {"ωB97M-V": 3.45, "PBE0-D3(BJ)": 3.49, "r²SCAN-D4": 3.73, "B2GP-PLYP-D3(BJ)": 3.65, "CCSD(T)": 3.59}, "agreement": "They agree on its sign, and span 0.28 eV (8% of ωB97M-V's).", "of_which_eV": {"zero-point": -0.18, "spin–orbit": 0.07}, "dissociation_energy_of_TaCl2(OEt)⁻_into_these_in_ωB97M-V_eV": 4.18}, {"dissociative attachment": "e⁻ + TaCl2(OEt) → TaCl2 + OEt⁻", "eV": {"ωB97M-V": 3.6, "PBE0-D3(BJ)": 3.38, "r²SCAN-D4": 3.43, "B2GP-PLYP-D3(BJ)": 3.61, "CCSD(T)": 3.55}, "agreement": "They agree on its sign, and span 0.23 eV (6% of ωB97M-V's).", "of_which_eV": {"zero-point": -0.17, "spin–orbit": 0.13}, "dissociation_energy_of_TaCl2(OEt)⁻_into_these_in_ωB97M-V_eV": 4.33}, {"ion pair": "e⁻ + TaCl2(OEt) → TaCl2⁻ + OEt⁺ (rearranged) + e⁻", "eV": {"ωB97M-V": 9.73, "PBE0-D3(BJ)": 9.9, "r²SCAN-D4": 10.17, "B2GP-PLYP-D3(BJ)": 9.94, "CCSD(T)": 9.91}, "agreement": "They agree on its sign, and span 0.44 eV (5% of ωB97M-V's).", "of_which_eV": {"zero-point": -0.06, "spin–orbit": 0.07}}]}], "notes": ["In ωB97M-V the lowest dissociative ionisation here is e⁻ + TaCl2(OEt) → TaCl2 + OEt⁺ (rearranged) + 2 e⁻, at 11.43 eV. It's the lowest in the other methods too.", "Of the thresholds given, the lowest whose ion keeps its own bonds is e⁻ + TaCl2(OEt) → TaCl(OEt)⁺ + Cl + 2 e⁻, at 11.92 eV.", "In ωB97M-V the lowest dissociative attachment here is e⁻ + TaCl2(OEt) → TaCl(OEt) + Cl⁻, at 1.13 eV. It's the lowest in the other methods too."]}, "structures": [{"species": "TaCl2(OEt)", "spin": "singlet", "⟨S²⟩_in_ωB97M-V": 0.25, "spins_relaxed": ["singlet", "triplet"], "electronic_energies_of_other_low_spins_over_this_one_eV": {"triplet": {"ωB97M-V": 0.17, "PBE0-D3(BJ)": 0.03, "r²SCAN-D4": 0.09, "B2GP-PLYP-D3(BJ)": 0.13}}, "starts_relaxed": {"by the learned potential": 66, "by DFT": 4}, "in_ωB97X-D3(BJ)": {"parts": [{"part": "Ta", "count": 1, "Hirshfeld_charge_e": 0.38, "Hirshfeld_spin": 0.0}, {"part": "Cl", "count": 2, "distances_Å": {"Ta–Cl": 2.278}, "Hirshfeld_charge_e": -0.17, "Hirshfeld_spin": 0.0}, {"part": "OEt", "count": 1, "distances_Å": {"Ta–O": 1.821}, "Hirshfeld_charge_e": -0.05, "Hirshfeld_spin": 0.0}], "angles_degrees": {"Cl–Ta–Cl": [123], "Cl–Ta–O": [118, 119]}, "zero_point_energy_eV": 1.986, "atoms_Å": "Ta 0.000 0.000 0.000; Cl 1.338 1.826 -0.251; Cl -0.696 -0.771 2.025; C -1.655 -2.963 -1.975; C -1.019 -1.711 -2.544; O -0.532 -0.885 -1.500; H -0.924 -3.535 -1.399; H -2.027 -3.592 -2.787; H -2.492 -2.705 -1.323; H -1.739 -1.121 -3.116; H -0.172 -1.951 -3.192"}}, {"species": "TaCl2(OEt)⁺", "spin": "doublet", "⟨S²⟩_in_ωB97M-V": 0.75, "starts_relaxed": {"by the learned potential": 26, "by DFT": 3}, "in_ωB97X-D3(BJ)": {"parts": [{"part": "Ta", "count": 1, "Hirshfeld_charge_e": 0.88, "Hirshfeld_spin": 0.98}, {"part": "Cl", "count": 2, "distances_Å": {"Ta–Cl": 2.228}, "Hirshfeld_charge_e": 0.0, "Hirshfeld_spin": 0.01}, {"part": "OEt", "count": 1, "distances_Å": {"Ta–O": 1.785}, "Hirshfeld_charge_e": 0.13, "Hirshfeld_spin": 0.0}], "angles_degrees": {"Cl–Ta–Cl": [124], "Cl–Ta–O": [118]}, "zero_point_energy_eV": 1.997, "atoms_Å": "Ta 0.000 0.000 0.000; Cl 1.289 1.788 -0.328; Cl -0.665 -0.693 2.010; C -1.690 -2.983 -2.014; C -1.044 -1.727 -2.543; O -0.548 -0.916 -1.431; H -0.973 -3.593 -1.462; H -2.052 -3.569 -2.862; H -2.543 -2.750 -1.374; H -1.740 -1.081 -3.079; H -0.172 -1.923 -3.167"}}, {"species": "TaCl2(OEt)⁻", "spin": "doublet", "⟨S²⟩_in_ωB97M-V": 0.76, "spins_relaxed": ["doublet", "quartet"], "electronic_energies_of_other_low_spins_over_this_one_eV": {"quartet": {"ωB97M-V": 0.29, "PBE0-D3(BJ)": 0.08, "r²SCAN-D4": 0.12, "B2GP-PLYP-D3(BJ)": 0.36}}, "starts_relaxed": {"by the learned potential": 52, "by DFT": 6}, "in_ωB97X-D3(BJ)": {"parts": [{"part": "Ta", "count": 1, "Hirshfeld_charge_e": -0.02, "Hirshfeld_spin": 0.89}, {"part": "Cl", "count": 1, "distances_Å": {"Ta–Cl": 2.386}, "Hirshfeld_charge_e": -0.36, "Hirshfeld_spin": 0.07}, {"part": "Cl", "count": 1, "distances_Å": {"Ta–Cl": 2.368}, "Hirshfeld_charge_e": -0.35, "Hirshfeld_spin": 0.04}, {"part": "OEt", "count": 1, "distances_Å": {"Ta–O": 1.871}, "Hirshfeld_charge_e": -0.27, "Hirshfeld_spin": 0.0}], "angles_degrees": {"Cl–Ta–Cl": [102], "Cl–Ta–O": [119, 139]}, "zero_point_energy_eV": 1.956, "atoms_Å": "Ta 0.000 0.000 0.000; Cl 1.166 2.081 -0.001; Cl -0.254 -0.427 2.315; C -1.636 -2.851 -2.016; C -0.937 -1.642 -2.621; O -0.439 -0.796 -1.635; H -0.935 -3.415 -1.395; H -2.023 -3.507 -2.803; H -2.465 -2.525 -1.384; H -1.638 -1.078 -3.250; H -0.106 -1.968 -3.260"}}], "notes_on_the_results": {"doubts": ["In ωB97M-V, TaCl2(OEt) is a mixture of spins (⟨S²⟩ is 0.25, against 0.00 for a pure singlet), and no energy is corrected for that.", "The methods disagree on the spin of TaCl(OEt): the quartet is lower in PBE0-D3(BJ) and r²SCAN-D4, by up to 0.14 eV. The relaxed TaCl(OEt) is taken as the doublet in every method.", "In ωB97M-V, TaCl(OEt) is a mixture of spins (⟨S²⟩ is 0.96, against 0.75 for a pure doublet), and no energy is corrected for that.", "The singlet of TaCl(OEt)⁺ lies too close to its triplet to be sure of its spin.", "The methods disagree on the spin of TaCl(OEt)⁻: the singlet is lower in r²SCAN-D4, by up to 0.10 eV. The relaxed TaCl(OEt)⁻ is taken as the triplet in every method.", "The methods disagree on the spin of TaCl2: the doublet is lower in ωB97M-V, by up to 0.03 eV. The relaxed TaCl2 is taken as the quartet in every method.", "The methods disagree on the spin of TaCl2⁻: the singlet is lower in r²SCAN-D4, by up to 0.10 eV. The relaxed TaCl2⁻ is taken as the triplet in every method.", "OEt keeps 1 imaginary mode, of up to 64i cm⁻¹, which pushing the atoms that way didn't remove."]}, "run_times": ["search over shapes, conformers and spins, with the learned potential OrbMol-v2, 2 runs (10 to 11 atoms): 30 to 45 s each on 4 vCPUs (AMD EPYC).", "ωB97X-D3(BJ) relaxations of a neutral species, with its vibrations, and its single points in four functionals and with spin–orbit coupling, and its ions at that structure, its Hartree–Fock orbitals and its dipole in small fields, in PySCF, 2 runs (10 to 11 atoms): 1,700 to 1,914 s each on 8 vCPUs (AMD EPYC, Intel Xeon).", "CCSD(T) in a quadruple-zeta basis, in PySCF, 12 runs (10 to 11 atoms): 613 to 6,404 s each on 16 vCPUs (AMD EPYC).", "search over the ions' shapes, conformers and spins, with the learned potential OrbMol-v2, 4 runs (3 to 11 atoms): 21 to 68 s each on 4 vCPUs (AMD EPYC, Intel Xeon).", "ωB97X-D3(BJ) relaxations of a cation, with its vibrations, and its single points in four functionals and with spin–orbit coupling, in PySCF, 2 runs (10 to 11 atoms): 727 to 1,382 s each on 8 vCPUs (AMD EPYC).", "ωB97X-D3(BJ) relaxations of an anion, with its vibrations, and its single points in four functionals and with spin–orbit coupling, in PySCF, 2 runs (10 to 11 atoms): 1,089 to 1,648 s each on 8 vCPUs (AMD EPYC).", "ωB97X-D3(BJ) relaxations of a neutral species, with its vibrations, and its single points in four functionals and with spin–orbit coupling, and its ions at that structure, its Hartree–Fock orbitals and its dipole in small fields, in PySCF, 3 runs (1 to 8 atoms): 20 to 495 s each on 4 vCPUs (AMD EPYC).", "CCSD(T) in a quadruple-zeta basis, in PySCF, 6 runs (1 to 8 atoms): 6 to 244 s each on 4 vCPUs (AMD EPYC).", "ωB97X-D3(BJ) relaxations of a cation, with its vibrations, and its single points in four functionals and with spin–orbit coupling, in PySCF, 3 runs (1 to 8 atoms): 14 to 596 s each on 4 vCPUs (AMD EPYC).", "ωB97X-D3(BJ) relaxations of an anion, with its vibrations, and its single points in four functionals and with spin–orbit coupling, in PySCF, 3 runs (1 to 8 atoms): 13 to 728 s each on 4 vCPUs (AMD EPYC).", "CCSD(T) in a quadruple-zeta basis, in PySCF, 6 runs (3 atoms): 155 to 447 s each on 8 vCPUs (AMD EPYC, Intel Xeon).", "a repeat of two charges' ωB97M-V single points, for the orbital between them, in PySCF, 2 runs (11 atoms): 81 to 91 s each on 8 vCPUs (AMD EPYC)."]}